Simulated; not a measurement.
{"series": "Guests put into the same voids of amorphous Pd₇₈Cu₆Si₁₆, in which only the guest changes", "guest": "Bi", "host": "amorphous Pd₇₈Cu₆Si₁₆", "what": "One extra Bi atom, put in turn into each cell's roomiest void and the roomiest that lies 4.5 Å or more from that, and the lowest way that was found out of the place in which it comes to rest. That can be the site of a host atom, which it has pushed away. These are single hops, often uphill or with neighbours moving too, and not a path across the film.", "method": "Plane-wave PAW DFT in our DFT code, in neutral cells at the host's own lattice, with a Gaussian smearing of 0.1 eV and no vibrational terms. r²SCAN relaxed the atoms to about 0.025 eV/Å, and ran climbing-image elastic bands to 0.06, at the one k-point (¼, ¼, ¼) and without the program's default test that a top has only one unstable direction. Its energies are single points with a search for lower electronic states, on a shifted 2×2×2 mesh, with a smooth cutoff centred on 510 eV, and are extrapolated to no smearing. PBEsol and RPBE have the same structures, scaled to the host's volume in that functional, with no relaxation or search of their own, so a very low barrier can come out negative. They start from r²SCAN's state, or for a foreign guest from V to Ni afresh, with a moment on it.", "search": "The learned potential PET-MAD-S 1.6 let the guest fall, up to six times, to any lower state that it found within 2 Å or behind a barrier under 0.3 eV. It then pulled it in up to 16 directions until it rested in a well 2 Å or more away, and relaxed up to six of those paths. r²SCAN ran up to four of the lowest. From r²SCAN's start, the learned potential PET-MAD then made bands to up to 32 points around the guest, and r²SCAN ran up to three of the lowest. Where r²SCAN met a lower start, both searches proposed again from there, for up to six rounds in all. r²SCAN's lowest band from the last start that moves the guest 1.8 Å or more is given, with any that ends in a well preferred.", "definitions": "The solution energy is the cell's with the guest, less the host's and that of an atom of the guest's element. Where the host relaxed to a lower state once the guest was taken out, that state is the reference (host_settled_by_eV). The barrier is the path's top over its start, and the top over the element is the sum of those two. Any settling of the glass along the path counts in its top and end. An element's reference is its crystal, relaxed in each functional: rhombohedral Bi. A rate is (kT/h) exp(−barrier/kT), with that prefactor assumed, for a guest that is already at the start. It ignores the hop back, and so is no rate of diffusion. Neighbours lie within 0.45 Å of the sum of the two covalent radii. Charges and volumes are Bader's, and are null where the program warned of unstable basins at or beside the guest, and for Be, whose charges proved erratic. Moments are Hirshfeld's, and in a host that is otherwise no magnet a small one on the cell alone may be an artefact. atoms_near lists those within 3.6 Å of the guest, by their x, y and z from it in Å. band is at the one k-point, and gives each image's distance of the guest from its start in Å, and its energy in eV. Of the other bands, an unfinished one was usually stopped as too high, so its top is no saddle, and one to no well ends under 0.05 eV below its top. band's_warnings are the program's own codes. estimated_change_at_a_relaxed_volume_eV comes from the pressures and the bulk modulus, and isn't included in any value.", "lab_check": "This missed its check. In 16 scored cases in Pd–Cu–Si and Fe–Ni–B glasses, the main method's mean barrier was on average 58% from the measured activation energy of diffusion (as tabulated by Faupel et al., Rev. Mod. Phys., 2003), and too low in all, where our mark was 25%. So these single hops' barriers and rates shouldn't be taken for those of long-range diffusion. Changes between guests in one glass were off by a mean of 0.84 eV, or 95% of their measured size, and 29 of the 45 over 0.3 eV had the right sign. No solution energy was checked.", "known_errors": "Sites differ, so in nitrides and carbides a case's mean solution energy has a standard error of about 0.24 eV (34% of its typical size), and its mean barrier one of 0.23 eV (18%). In other hosts those are 0.16 eV (26%) and 0.18 eV (16%). A missed path leaves a barrier too high, and a missed site leaves a solution energy too high and usually its barrier too low. A settling of the glass that no run exposed counts as binding, and leaves a solution energy too low. The later rounds of the search lowered the first round's top by over 0.1 eV in 161 of 791 voids. In 5% of hops the motion across the top is chiefly the host's, so the barrier of the guest's own step may differ. In 15 cases, a search twice as hard from another seed moved 90 solution energies by a mean of 0.24 eV (31% of their mean size): 22 down and 14 up by over 0.1 eV, and at worst by 2.0. It moved 88 barriers by a mean of 0.29 eV (22% of their mean size): 22 down and 24 up by over 0.1 eV, and at worst by 2.5. It moved those 15 cases' mean barriers by a mean of 0.16 eV (12% of their mean size). Going from the one k-point to the mesh moved 1309 barriers of voids and vacancies by a mean of 0.05 eV (5% of their mean size), and a 3×3×3 mesh then moved 16 voids' barriers by a mean of 0.02 eV (1% of their mean size). VASP's r²SCAN, on the same structures, differed from 23 barriers by a mean of 0.005 eV (0.5% of their mean size). The test of a top's order left 13 voids' barriers unchanged, 12 of them in metallic glasses. Three more, in trial cells of nitrides, gave no comparison, as the repeat found a lower start. No larger cell was tried.", "the_host": {"cells": "3 periodic cells with no surface, chosen from four or five for a low energy and no strong Bragg peak, though so small a cell can be partly ordered or demixed. Learned potentials quenched them from the melt (NEP89, under 1 GPa, at about 2 and 30 K/ps). The learned PET-MAD-S 1.6 annealed each briefly and kept whichever of 480 or more local disturbances, swaps of unlike atoms among them, lowered it, and r²SCAN relaxed it to about zero stress. Such a glass can still settle further, and a deposited film can be more porous, less pure or crystalline.", "atoms_in_a_cell": {"Cu": 6, "Pd": 78, "Si": 16}, "in_r²SCAN_without_spin": {"density_g_cm3": 10.33, "one_cell's_rough_bulk_modulus_GPa": 170, "states_at_the_Fermi_level_per_eV_and_atom": 0.42, "mean_Bader_charges_e": {"Cu": 0.23, "Pd": -0.25, "Si": 1.13}}}, "over_the_voids": {"solution_energy_eV": {"count": 6, "mean": {"r²SCAN": 0.05, "PBEsol": -0.13, "RPBE": 0.0}, "r²SCAN's_range": [-0.44, 0.6], "r²SCAN's_standard_error": 0.19, "methods'_agreement_beyond_0.05_eV": {"on_each_member's_sign": {"agree": 5, "disagree": 0, "too_close_to_tell": 1}, "on_each_pair's_order": {"agree": 12, "disagree": 1, "too_close_to_tell": 2}}}, "barrier_eV": {"count": 6, "mean": {"r²SCAN": 0.98, "PBEsol": 1.16, "RPBE": 0.86}, "r²SCAN's_range": [0.53, 1.27], "r²SCAN's_standard_error": 0.13, "methods'_agreement_beyond_0.05_eV": {"on_each_member's_sign": {"agree": 6, "disagree": 0}, "on_each_pair's_order": {"agree": 12, "disagree": 0, "too_close_to_tell": 3}}}, "top_over_the_element_eV": {"count": 6, "mean": {"r²SCAN": 1.02, "PBEsol": 1.04, "RPBE": 0.85}, "r²SCAN's_range": [0.56, 1.86], "r²SCAN's_standard_error": 0.18, "methods'_agreement_beyond_0.05_eV": {"on_each_member's_sign": {"agree": 6, "disagree": 0}, "on_each_pair's_order": {"agree": 11, "disagree": 2, "too_close_to_tell": 2}}}}, "voids": [{"cell": 1, "took_the_site_of_a_host_atom": "Pd", "solution_energy_eV": {"r²SCAN": 0.38, "PBEsol": 0.04, "RPBE": 0.25}, "barrier_eV": {"r²SCAN": 0.71, "PBEsol": 0.84, "RPBE": 0.64}, "top_over_the_element_eV": {"r²SCAN": 1.09, "PBEsol": 0.88, "RPBE": 0.89}, "end_over_start_eV": {"r²SCAN": 0.27, "PBEsol": 0.44, "RPBE": 0.34}, "log10_of_the_hop's_rate_per_s": {"100 °C": {"r²SCAN": 3.3, "PBEsol": 1.6, "RPBE": 4.3, "spread": 2.7}, "400 °C": {"r²SCAN": 7.9, "PBEsol": 6.9, "RPBE": 8.4, "spread": 1.5}}, "in_r²SCAN": {"start's_distance_from_the_void_Å": 1.9, "at_the_start": {"neighbours": {"Pd": {"count": 12, "shortest_Å": 2.61, "mean_Å": 2.97}}, "charge_e": 0.67, "volume_Å³": 19.6, "moment_μB": 0.0, "atoms_near": "Pd 0.23 0.06 2.60; Pd 2.20 -0.12 -1.49; Pd -0.79 -0.72 -2.44; Pd -2.40 -1.46 -0.16; Pd 1.78 2.24 -0.27; Pd -0.29 -2.50 1.46; Pd -2.38 1.36 -1.38; Pd -0.81 3.01 0.23; Pd 0.09 2.00 -2.42; Pd 2.20 -2.32 0.25; Pd 2.88 0.34 1.43; Pd -2.37 -0.21 2.30"}, "host_atoms_displaced_over_1_Å_at_the_start": {"Pd": 2, "Si": 3}, "rise_in_the_cell's_pressure_on_insertion_GPa": 2.86, "estimated_change_at_a_relaxed_volume_eV": {"solution_energy": -0.22, "barrier": -0.08}, "at_the_top": {"neighbours": {"Pd": {"count": 8, "shortest_Å": 2.59, "mean_Å": 2.78}}, "charge_e": 0.67, "volume_Å³": 19.6, "moment_μB": 0.0, "atoms_near": "Pd -0.69 1.94 1.57; Pd 1.73 0.57 -1.92; Pd -0.52 -2.09 1.55; Pd 1.92 -1.91 -0.14; Pd -1.19 -0.11 -2.45; Pd -2.65 -1.05 -0.26; Pd 2.75 0.73 1.08; Pd 1.36 2.70 -0.33; Pd -2.50 0.07 2.28; Pd 1.81 -1.22 2.65; Pd 0.98 -1.87 -2.73; Pd -0.97 -3.01 -1.43"}, "moving_most_across_the_top": "Pd, 2.6 Å from the guest", "at_the_end": {"neighbours": {"Pd": {"count": 9, "shortest_Å": 2.57, "mean_Å": 2.78}}, "charge_e": 0.65, "volume_Å³": 18.8, "moment_μB": 0.0}, "jump_Å": 2.38, "neighbours_left_behind": 7, "other_atoms_that_moved_over_1_Å": ["Pd 2.6"], "band": [[0.0, 0.0], [0.3, 0.11], [0.5, 0.47], [0.7], [0.9, 0.29], [1.0, 0.0], [1.1, 0.12], [1.3, 0.41], [2.0, 0.48], [2.4, 0.34], [2.4, 0.24]], "band's_warnings": ["neb_end_point"], "other_bands'_tops_eV": ["0.62"], "moved_with_spin": false, "rise_in_the_cell's_pressure_from_start_to_top_GPa": 0.5}}, {"cell": 1, "solution_energy_eV": {"r²SCAN": 0.41, "PBEsol": 0.34, "RPBE": 0.29}, "barrier_eV": {"r²SCAN": 0.53, "PBEsol": 0.5, "RPBE": 0.51}, "top_over_the_element_eV": {"r²SCAN": 0.94, "PBEsol": 0.84, "RPBE": 0.8}, "end_over_start_eV": {"r²SCAN": -0.32, "PBEsol": -0.52, "RPBE": -0.32}, "log10_of_the_hop's_rate_per_s": {"100 °C": {"r²SCAN": 5.7, "PBEsol": 6.2, "RPBE": 6.0, "spread": 0.5}, "400 °C": {"r²SCAN": 9.2, "PBEsol": 9.4, "RPBE": 9.3, "spread": 0.2}}, "in_r²SCAN": {"start's_distance_from_the_void_Å": 2.4, "at_the_start": {"neighbours": {"Cu": {"count": 1, "shortest_Å": 2.67, "mean_Å": 2.67}, "Pd": {"count": 9, "shortest_Å": 2.65, "mean_Å": 2.86}}, "charge_e": 0.63, "volume_Å³": 19.2, "moment_μB": 0.0, "atoms_near": "Pd 0.37 1.71 -1.99; Pd 0.75 0.93 2.38; Cu -0.59 2.57 0.37; Pd 0.37 -2.69 -0.15; Pd 2.55 -1.01 -0.31; Pd -2.10 -1.17 -1.35; Pd 0.55 -1.02 -2.54; Pd -2.61 0.55 1.02; Si -0.08 -2.00 2.51; Pd -2.33 1.70 -1.46; Pd -2.15 -2.09 1.36"}, "host_atoms_displaced_over_1_Å_at_the_start": {"Pd": 3, "Si": 1}, "rise_in_the_cell's_pressure_on_insertion_GPa": 3.57, "estimated_change_at_a_relaxed_volume_eV": {"solution_energy": -0.34, "barrier": -0.03}, "at_the_top": {"neighbours": {"Cu": {"count": 1, "shortest_Å": 3.16, "mean_Å": 3.16}, "Pd": {"count": 9, "shortest_Å": 2.62, "mean_Å": 2.88}}, "charge_e": 0.67, "volume_Å³": 19.7, "moment_μB": 0.0, "atoms_near": "Pd -0.96 1.74 -1.71; Pd 2.29 -1.26 0.34; Pd -0.88 -2.52 0.07; Pd -0.61 0.96 2.43; Pd -0.82 -0.97 -2.47; Pd 1.79 0.50 -2.15; Pd 2.69 1.53 0.43; Cu -1.89 2.46 0.64; Pd -3.01 -0.76 -0.85; Pd 1.95 -0.05 2.66; Si -1.29 -1.76 2.56; Pd 0.70 3.40 -0.12; Si 1.48 2.17 2.28"}, "moving_most_across_the_top": "Pd, 2.6 Å from the guest", "at_the_end": {"neighbours": {"Pd": {"count": 11, "shortest_Å": 2.63, "mean_Å": 2.88}}, "charge_e": 0.67, "volume_Å³": 18.8, "moment_μB": 0.0}, "jump_Å": 2.32, "neighbours_left_behind": 5, "other_atoms_that_moved_over_1_Å": ["Cu 2.8", "Pd 2.2", "Pd 1.5", "Pd 1.3", "Pd 1.1"], "band": [[0.0, 0.0], [0.2, 0.2], [0.8, 0.37], [1.3, 0.5], [1.7, 0.38], [2.0, 0.23], [2.2, 0.16], [2.3, 0.08], [2.4, -0.09], [2.3, -0.19], [2.3, -0.22]], "other_bands'_tops_eV": ["0.59", "0.82", "0.91", "0.86 (unfinished)", "1.42 (unfinished)"], "moved_with_spin": false, "rise_in_the_cell's_pressure_from_start_to_top_GPa": 0.15}}, {"cell": 2, "solution_energy_eV": {"r²SCAN": -0.35, "PBEsol": -0.6, "RPBE": -0.36}, "barrier_eV": {"r²SCAN": 0.92, "PBEsol": 1.13, "RPBE": 0.82}, "top_over_the_element_eV": {"r²SCAN": 0.56, "PBEsol": 0.53, "RPBE": 0.46}, "end_over_start_eV": {"r²SCAN": 0.53, "PBEsol": 0.75, "RPBE": 0.43}, "log10_of_the_hop's_rate_per_s": {"100 °C": {"r²SCAN": 0.5, "PBEsol": -2.3, "RPBE": 1.8, "spread": 4.1}, "400 °C": {"r²SCAN": 6.3, "PBEsol": 4.7, "RPBE": 7.0, "spread": 2.3}}, "in_r²SCAN": {"start's_distance_from_the_void_Å": 1.4, "at_the_start": {"neighbours": {"Pd": {"count": 9, "shortest_Å": 2.65, "mean_Å": 2.87}}, "charge_e": 0.71, "volume_Å³": 19.8, "moment_μB": 0.0, "atoms_near": "Pd 1.39 -1.66 -1.52; Pd 2.24 0.25 1.56; Pd -0.14 1.58 2.24; Pd -1.62 1.18 -1.91; Pd 0.54 -2.05 1.90; Pd 2.46 1.10 -1.20; Pd -2.53 1.35 0.73; Pd -0.47 2.96 -0.16; Pd -2.47 -1.42 -1.47; Si -3.02 -0.95 0.85; Pd 0.69 0.21 -3.34; Pd -1.79 -2.85 0.87; Pd -1.87 -0.60 2.88"}, "host_atoms_displaced_over_1_Å_at_the_start": {"Cu": 2, "Pd": 8, "Si": 3}, "rise_in_the_cell's_pressure_on_insertion_GPa": 2.94, "estimated_change_at_a_relaxed_volume_eV": {"solution_energy": -0.24, "barrier": -0.18}, "at_the_top": {"neighbours": {"Pd": {"count": 8, "shortest_Å": 2.71, "mean_Å": 2.86}}, "charge_e": 0.7, "volume_Å³": 21.0, "moment_μB": 0.0, "atoms_near": "Pd -0.07 -1.82 -2.00; Pd -0.31 -2.47 1.08; Pd -1.14 1.71 1.84; Pd 1.57 0.78 -2.16; Pd 2.51 0.16 1.29; Pd -1.18 2.44 -0.95; Pd 0.17 -0.48 2.86; Pd -2.47 -0.85 2.03; Pd 2.04 -2.76 -0.34; Pd -3.31 0.97 0.04; Pd 2.37 2.54 0.10"}, "moving_most_across_the_top": "Pd, 2.8 Å from the guest", "at_the_end": {"neighbours": {"Pd": {"count": 11, "shortest_Å": 2.75, "mean_Å": 2.93}}, "charge_e": 0.67, "volume_Å³": 19.9, "moment_μB": 0.0}, "jump_Å": 2.16, "neighbours_left_behind": 3, "other_atoms_that_moved_over_1_Å": ["Cu 2.3", "Pd 2.3", "Pd 2.2", "Pd 1.8", "Si 1.7", "Pd 1.5", "Pd 1.5", "Pd 1.4", "Pd 1.4", "Pd 1.1", "Cu 1.0"], "band": [[0.0, 0.0], [0.3, 0.2], [0.6, 0.49], [1.3], [1.8, 0.6], [2.1, 0.35], [2.2, 0.31]], "other_bands'_tops_eV": ["1.21 (unfinished)"], "moved_with_spin": false, "rise_in_the_cell's_pressure_from_start_to_top_GPa": 0.97}}, {"cell": 2, "took_the_site_of_a_host_atom": "Pd", "solution_energy_eV": {"r²SCAN": 0.6, "PBEsol": 0.42, "RPBE": 0.61}, "barrier_eV": {"r²SCAN": 1.27, "PBEsol": 1.35, "RPBE": 1.04}, "top_over_the_element_eV": {"r²SCAN": 1.86, "PBEsol": 1.76, "RPBE": 1.65}, "end_over_start_eV": {"r²SCAN": 0.95, "PBEsol": 1.05, "RPBE": 0.78}, "log10_of_the_hop's_rate_per_s": {"100 °C": {"r²SCAN": -4.2, "PBEsol": -5.3, "RPBE": -1.2, "spread": 4.1}, "400 °C": {"r²SCAN": 3.7, "PBEsol": 3.1, "RPBE": 5.3, "spread": 2.2}}, "in_r²SCAN": {"start's_distance_from_the_void_Å": 2.7, "at_the_start": {"neighbours": {"Cu": {"count": 2, "shortest_Å": 2.88, "mean_Å": 3.03}, "Pd": {"count": 10, "shortest_Å": 2.7, "mean_Å": 2.81}}, "charge_e": 0.61, "volume_Å³": 18.3, "moment_μB": 0.0, "atoms_near": "Pd -2.25 -0.56 -1.39; Pd -1.22 -0.56 2.37; Pd 0.74 1.78 1.96; Pd 1.18 -2.31 -0.99; Pd -0.75 2.30 -1.42; Pd 1.90 2.00 -0.56; Pd 2.60 -0.28 1.06; Pd 0.23 0.11 -2.83; Cu 0.82 -2.26 1.59; Pd -1.35 -2.60 0.15; Pd -2.59 1.38 0.54; Cu 2.61 -0.41 -1.76"}, "host_atoms_displaced_over_1_Å_at_the_start": {"Pd": 8, "Si": 5}, "rise_in_the_cell's_pressure_on_insertion_GPa": 3.11, "estimated_change_at_a_relaxed_volume_eV": {"solution_energy": -0.27, "barrier": -0.18}, "at_the_top": {"neighbours": {"Pd": {"count": 8, "shortest_Å": 2.64, "mean_Å": 2.86}}, "charge_e": 0.69, "volume_Å³": 20.3, "moment_μB": 0.0, "atoms_near": "Pd 0.73 -2.19 1.29; Pd 2.21 0.38 -1.57; Pd -1.34 2.15 -1.07; Pd -1.85 -1.29 -1.73; Pd 1.13 0.25 2.61; Pd -0.41 2.39 1.61; Pd 0.99 -2.25 -1.66; Si -2.42 1.21 1.58; Pd 1.30 2.77 -0.84; Pd 2.91 1.47 0.81; Pd -2.60 -1.08 1.95; Pd -3.43 0.43 -0.30; Pd 3.20 -1.36 0.44; Si -0.69 -0.50 -3.48"}, "moving_most_across_the_top": "Si, 6.6 Å from the guest", "at_the_end": {"neighbours": {"Pd": {"count": 10, "shortest_Å": 2.63, "mean_Å": 2.92}}, "charge_e": 0.68, "volume_Å³": 20.1, "moment_μB": 0.0}, "jump_Å": 2.74, "neighbours_left_behind": 6, "other_atoms_that_moved_over_1_Å": ["Pd 3.1", "Pd 2.0", "Si 1.9", "Pd 1.9", "Pd 1.8", "Pd 1.7", "Si 1.7", "Cu 1.5", "Pd 1.4", "Pd 1.4", "Pd 1.4", "Pd 1.3", "Si 1.2", "Pd 1.2", "Pd 1.2", "Si 1.1", "Pd 1.1", "Pd 1.1", "Pd 1.1", "Pd 1.0", "Pd 1.0", "Pd 1.0", "Pd 1.0"], "band": [[0.0, 0.0], [0.8, 0.77], [1.0, 0.83], [1.2, 0.99], [2.2, 1.26], [3.0, 0.83], [2.7, 0.93]], "band's_warnings": ["neb_end_point"], "other_bands'_tops_eV": ["1.58 (unfinished)", "1.60 (unfinished)", "1.72 (unfinished)"], "moved_with_spin": false, "rise_in_the_cell's_pressure_from_start_to_top_GPa": 0.93}}, {"cell": 3, "took_the_site_of_a_host_atom": "Pd", "solution_energy_eV": {"r²SCAN": -0.3, "PBEsol": -0.45, "RPBE": -0.34}, "barrier_eV": {"r²SCAN": 1.26, "PBEsol": 1.86, "RPBE": 1.07}, "top_over_the_element_eV": {"r²SCAN": 0.95, "PBEsol": 1.41, "RPBE": 0.73}, "end_over_start_eV": {"r²SCAN": 1.05, "PBEsol": 1.45, "RPBE": 0.95}, "log10_of_the_hop's_rate_per_s": {"100 °C": {"r²SCAN": -4.1, "PBEsol": -12.2, "RPBE": -1.6, "spread": 10.6}, "400 °C": {"r²SCAN": 3.7, "PBEsol": -0.8, "RPBE": 5.1, "spread": 5.9}}, "in_r²SCAN": {"start's_distance_from_the_void_Å": 1.5, "at_the_start": {"neighbours": {"Pd": {"count": 10, "shortest_Å": 2.69, "mean_Å": 2.84}}, "charge_e": 0.7, "volume_Å³": 18.7, "moment_μB": 0.0, "atoms_near": "Pd -1.10 1.37 -2.04; Pd 1.96 -1.69 -0.80; Pd 2.54 0.96 -0.07; Pd -1.47 2.12 0.91; Pd -2.17 -0.35 1.65; Pd -2.40 -1.08 -0.99; Pd -0.46 -2.74 0.56; Pd 1.34 -1.46 2.15; Pd 0.10 0.87 2.82; Pd 0.65 3.20 -0.41; Pd 0.90 -0.51 -3.18; Si 2.39 0.84 2.26; Pd -0.24 -2.85 -2.18"}, "host_atoms_displaced_over_1_Å_at_the_start": {"Cu": 3, "Pd": 5, "Si": 1}, "rise_in_the_cell's_pressure_on_insertion_GPa": 2.89, "estimated_change_at_a_relaxed_volume_eV": {"solution_energy": -0.23, "barrier": -0.39}, "at_the_top": {"neighbours": {"Pd": {"count": 10, "shortest_Å": 2.58, "mean_Å": 2.78}}, "charge_e": 0.68, "volume_Å³": 18.4, "moment_μB": 0.0, "atoms_near": "Pd -0.38 -2.09 1.46; Pd 0.54 -0.39 -2.51; Pd -0.16 2.26 1.32; Pd -2.58 0.09 -0.87; Pd 1.26 -0.07 2.43; Pd 1.80 2.00 -0.64; Pd -2.08 0.11 1.99; Pd -1.09 -2.32 -1.33; Pd 2.93 -0.39 -0.06; Pd -1.20 2.45 -1.47"}, "moving_most_across_the_top": "the guest", "at_the_end": {"neighbours": {"Pd": {"count": 9, "shortest_Å": 2.63, "mean_Å": 2.76}}, "charge_e": 0.67, "volume_Å³": 18.8, "moment_μB": 0.0}, "jump_Å": 2.49, "neighbours_left_behind": 4, "other_atoms_that_moved_over_1_Å": ["Pd 2.7", "Pd 2.3", "Cu 2.1", "Pd 1.9", "Pd 1.8", "Si 1.8", "Pd 1.4", "Si 1.1", "Pd 1.1"], "band": [[0.0, 0.0], [0.1, 0.28], [0.2, 0.11], [0.8, 0.78], [1.9, 1.33], [2.3, 1.19], [2.5, 0.99]], "other_bands'_tops_eV": ["1.37", "1.40", "1.41", "1.91 (unfinished)", "2.48 (unfinished)"], "moved_with_spin": false, "rise_in_the_cell's_pressure_from_start_to_top_GPa": 1.89}}, {"cell": 3, "solution_energy_eV": {"r²SCAN": -0.44, "PBEsol": -0.5, "RPBE": -0.46}, "barrier_eV": {"r²SCAN": 1.18, "PBEsol": 1.3, "RPBE": 1.05}, "top_over_the_element_eV": {"r²SCAN": 0.73, "PBEsol": 0.8, "RPBE": 0.59}, "end_over_start_eV": {"r²SCAN": 0.42, "PBEsol": 0.42, "RPBE": 0.4}, "log10_of_the_hop's_rate_per_s": {"100 °C": {"r²SCAN": -3.0, "PBEsol": -4.7, "RPBE": -1.3, "spread": 3.4}, "400 °C": {"r²SCAN": 4.3, "PBEsol": 3.4, "RPBE": 5.3, "spread": 1.9}}, "in_r²SCAN": {"start's_distance_from_the_void_Å": 4.3, "at_the_start": {"neighbours": {"Cu": {"count": 2, "shortest_Å": 2.86, "mean_Å": 3.0}, "Pd": {"count": 11, "shortest_Å": 2.68, "mean_Å": 2.94}}, "charge_e": 0.69, "volume_Å³": 18.9, "moment_μB": 0.0, "atoms_near": "Pd -0.82 -1.98 -1.62; Pd -0.73 2.54 -0.48; Pd 1.28 1.14 2.17; Pd -0.44 -0.95 2.57; Pd 0.83 -2.58 0.67; Cu 2.80 0.47 0.35; Pd 2.18 -1.35 -1.36; Pd -2.84 0.55 0.21; Cu 0.55 -0.22 -3.08; Pd -2.29 -2.08 0.68; Pd -1.41 1.81 2.21; Pd 2.14 1.50 -1.83; Pd -2.18 0.62 -2.35; Si -0.08 2.16 -2.78"}, "host_atoms_displaced_over_1_Å_at_the_start": {"Cu": 2, "Pd": 26, "Si": 7}, "rise_in_the_cell's_pressure_on_insertion_GPa": 2.81, "estimated_change_at_a_relaxed_volume_eV": {"solution_energy": -0.22, "barrier": -0.13}, "at_the_top": {"neighbours": {"Pd": {"count": 11, "shortest_Å": 2.69, "mean_Å": 2.89}}, "charge_e": 0.69, "volume_Å³": 19.1, "moment_μB": 0.0, "atoms_near": "Pd 1.23 1.45 1.90; Pd -1.63 0.71 -2.09; Pd -0.69 -0.79 2.54; Pd 1.81 -1.33 -1.59; Pd 0.50 -2.69 0.49; Pd 1.47 1.42 -1.92; Pd -0.97 -2.06 -1.81; Pd -0.60 2.82 -0.50; Pd -1.75 1.74 1.85; Pd -3.17 0.20 0.01; Pd -2.31 -2.14 0.61; Cu 0.25 -0.36 -3.39; Pd 1.79 -1.46 2.66; Cu 3.32 1.31 0.30"}, "moving_most_across_the_top": "Pd, 4.9 Å from the guest", "at_the_end": {"neighbours": {"Cu": {"count": 1, "shortest_Å": 3.11, "mean_Å": 3.11}, "Pd": {"count": 10, "shortest_Å": 2.54, "mean_Å": 2.81}}, "volume_Å³": 18.5, "moment_μB": 0.0}, "jump_Å": 2.07, "neighbours_left_behind": 7, "other_atoms_that_moved_over_1_Å": ["Pd 2.6", "Pd 2.5", "Pd 2.4", "Cu 2.2"], "band": [[0.0, 0.0], [0.1, 0.53], [0.4, 1.15], [1.0, 1.08], [1.5, 0.96], [1.9, 0.45], [2.1, 0.29]], "band's_warnings": ["neb_end_point"], "other_bands'_tops_eV": ["1.59 (unfinished)", "1.89 (unfinished)", "2.05 (unfinished)", "2.22 (unfinished)", "2.32 (unfinished)"], "moved_with_spin": false, "rise_in_the_cell's_pressure_from_start_to_top_GPa": 0.73}}], "run_times": ["a search for paths on the learned potential PET-MAD-S 1.6 (101 atoms): 3,532 s on 16 vCPUs (Intel Xeon).", "r²SCAN relaxations and elastic bands in our DFT code, for a guest in a void, 11 runs (101 atoms): 33 to 163 s each on one H200.", "searches for saddles and their ends with the learned potential PET-MAD, and not DFT, 6 runs (101 atoms): 1,947 to 3,653 s each on 16 vCPUs (AMD EPYC, Intel Xeon).", "searches for lower electronic states, and single points in r²SCAN, PBEsol and RPBE, in our DFT code, 6 runs (101 atoms): 79 to 101 s each on one H200.", "r²SCAN relaxation of an element's crystal in our DFT code (2 atoms): 18 s on 8 vCPUs (AMD EPYC).", "PBEsol relaxation of an element's crystal in our DFT code (2 atoms): 12 s on 8 vCPUs (AMD EPYC).", "RPBE relaxation of an element's crystal in our DFT code (2 atoms): 13 s on 8 vCPUs (AMD EPYC).", "searches for lower electronic states, and single points in r²SCAN, PBEsol and RPBE, in our DFT code, 3 runs (100 atoms): 29 to 38 s each on one H100."]}